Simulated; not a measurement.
{"formula": "CaY2ScCo", "space_group": "P4/mmm", "property": "a calculation that gave no result", "of": {"calculation": "a calculation of field gradients", "settings": {"element": "Sc", "spin_orbit": false}}, "method": {"name": "a calculation of field gradients, for the crystal as relaxed in r²SCAN", "program": "dft"}, "notes": ["The remaining notes are on the crystal's structure and ground state.", "r²SCAN puts the magnetic metals Cr, Fe and Co too low in energy beside many of their compounds, so one that has been made can seem unstable, most of all where that element is among its competing phases.", "r²SCAN can give a metal moments that are too large, or that the real one lacks, and can choose the wrong order."], "structure": {"cell": {"a": 5.389, "c": 4.925}, "sites": [["Ca", "1a", 0, 0, 0], ["Y", "2e", 0, 0.5, 0.5], ["Sc", "1c", 0.5, 0.5, 0], ["Co", "1d", 0.5, 0.5, 0.5]], "relaxed_in": "r²SCAN", "starting_structure": "a calculated one from the Alexandria database"}, "ground_state": {"method": "r²SCAN", "program": "dft", "energy_above_hull_meV_per_atom": 147, "magnetic_order": "antiferromagnetic"}, "notes_on_the_results": {"notes": ["The electrons settled in another state when they were calculated again."]}, "run_times": {"this_calculation": ["r²SCAN single point with electric field gradients, 2 runs (10 atoms, 1,404 k-points, spin-polarised): 4.8 to 5.0 min each on 16 vCPUs (Intel Xeon)."]}}